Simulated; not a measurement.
{"material": "amorphous Si₉₄Zr₆ oxide", "nominal_atomic_percent": {"O": 66.67, "Si": 31.33, "Zr": 2.0}, "how_its_cells_were_made": "The learned potential PET-MAD-S 1.6 cooled 6 melts of about 99 atoms (starting temperature 4200 to 4500 K) at 92 to 99 K/ps, with its pressure corrected to DFT's, to 45% of their starting temperature, and then to 300 K in a few ps. VASP, in r²SCAN+rVV10 without spin, then relaxed each glass's atoms and volume at 0 K. Springs kept the hot anions from pairing. So fast a quench leaves more disorder than a real glass has, and the composition may really crystallise or unmix.", "cells": 6, "density": {"method": "The volume that VASP's r²SCAN+rVV10 gave after the learned potential's quench.", "known_error": "It was 4% from the measured density (root mean square) in 45 oxide glasses and dense films.", "g_per_cm3": 2.34}, "thermal_conductivity": {"method": "Calculated by the harmonic theory of Allen and Feldman, in r²SCAN+rVV10 without spin, by our plane-wave PAW DFT code. That relaxed each cell's atoms again at its volume, to 0.003 eV/Å, and found its force constants by perturbation theory, at 500 eV and Γ. They were interpolated to 4×4×4 wavevectors, with the long-ranged forces of the Born charges. A mode's diffusivity sums its couplings to the others by the heat flux, and we gave that sum's delta function a Gaussian's standard deviation of 1.5 meV, which is four spacings of the lower half of the modes. The modes have Bose–Einstein statistics, and the structure is frozen at every temperature. Anharmonicity, the long free paths of sound waves, any electrons' heat and a film's interfaces are left out.", "known_error": "It usually reads low, and it failed its check on films. For about 55 bulk oxide glasses at room temperature, it gave a median 0.8 of the measured value, and 0.65 to 1.1 for eight in ten. About a quarter of those were measured as diffusivities, which we multiplied by our own heat capacities. For 19 oxide and nitride films the median was 0.8 too, but that range was 0.5 to 1.6, and it predicted the changes between one laboratory's films no better than assuming none. In–Zn and In–Ga–Zn oxides read 0.45 to 0.75, and no oxide of Hf or Zr could be checked. Other temperatures are nearly unchecked, and the cold values can be much lower still, as Si₃N₄'s was at 100 K.", "numerical_tests": "In tests on three to fourteen oxide cells each, other k-points, a higher cutoff or HSE06 moved the value at 300 K by under 2%. Twice the atoms moved Al₂O₃'s by 2%, and SiO₂'s by −1 ± 8%. VASP's force constants, with our own sum, agreed within 3% in two cells.", "cautions": ["Some of these results are doubtful; see the notes after them."], "at_300_k_w_per_m_k": 0.888, "its_standard_error_over_the_cells": 0.01, "by_cell_at_300_k_w_per_m_k": {"1": 0.862, "2": 0.907, "3": 0.921, "4": 0.863, "5": 0.903, "6": 0.869}, "thermal_diffusivity_at_300_k_mm2_per_s": 0.542, "by_temperature_w_per_m_k": {"100 K": 0.455, "150 K": 0.623, "200 K": 0.74, "250 K": 0.824, "300 K": 0.888, "400 K": 0.975, "500 K": 1.03, "600 K": 1.07}, "notes_on_the_results": {"cautions": ["In cell 3, some interpolated modes away from Γ are imaginary, and are left out."]}}, "minimum_thermal_conductivity": {"method": "Cahill and Pohl's formula, for comparison, with the speeds of sound from Voigt's averages of VASP's r²SCAN+rVV10 elastic constants. For those a learned potential proposed how the ions follow a strain.", "known_error": "For about 75 oxides and nitrides, the value at 300 K was a median 1.0 times the measured one, and 0.7 to 1.6 for eight in ten. Such cells' Young's moduli average about a fifth under the measured ones, so the speeds are probably a tenth low.", "longitudinal_and_transverse_speeds_km_per_s": [5.61, 3.39], "at_300_k_w_per_m_k": 0.99, "at_high_temperature_w_per_m_k": 1.1}, "thermodynamics": {"method": "Our harmonic sums over the same r²SCAN+rVV10 modes of our DFT code, at constant volume.", "known_error": "They weren't checked against measurements. They leave out anharmonicity, expansion, the glass transition and the configurational entropy.", "heat_capacity_j_per_g_k": {"100 K": 0.252, "150 K": 0.394, "200 K": 0.514, "250 K": 0.614, "300 K": 0.7, "400 K": 0.83, "500 K": 0.919, "600 K": 0.98}, "vibrational_entropy_at_300_k_j_per_k_and_mole_of_atoms": 14.4, "zero_point_energy_mev_per_atom": 103.0}, "vibrations": {"method": "Our sums over the same harmonic r²SCAN+rVV10 modes and Allen–Feldman diffusivities of our DFT code, with the cells pooled. A participation ratio is 1 where all atoms share a mode's energy equally.", "known_error": "They weren't checked against measurements. In four cells of various glasses, VASP's wavenumbers agreed within about 5 cm⁻¹ (root mean square). So small a cell describes the lowest band poorly, and overstates a localised mode's participation ratio.", "columns": ["per cent of the modes", "their mean diffusivity in mm²/s", "per cent of the conductivity at 300 K", "their mean participation ratio at Γ", "per cent of the infrared intensity at Γ, by the Born charges of every cell"], "by_wavenumber_per_cm": {"0 to 100": [6.7, 0.962, 19.6, 0.44, 0.0], "100 to 200": [11.1, 0.848, 27.9, 0.5, 0.3], "200 to 300": [11.8, 0.613, 19.9, 0.49, 0.8], "300 to 400": [13.4, 0.445, 14.6, 0.48, 3.7], "400 to 500": [11.6, 0.325, 8.1, 0.46, 11.3], "500 to 600": [5.5, 0.249, 2.5, 0.35, 2.9], "600 to 700": [4.9, 0.325, 2.3, 0.35, 2.8], "700 to 800": [6.3, 0.301, 2.2, 0.29, 3.4], "800 to 900": [6.7, 0.153, 1.0, 0.22, 5.7], "900 to 1000": [4.2, 0.084, 0.2, 0.1, 17.3], "1000 to 1100": [8.2, 0.175, 0.7, 0.21, 36.7], "1100 to 1200": [7.0, 0.271, 0.7, 0.23, 12.8], "1200 to 1300": [2.4, 0.23, 0.2, 0.13, 2.2]}}, "dielectric_response": {"method": "Perturbation theory in r²SCAN+rVV10 by our DFT code, on a shifted 2×2×2 mesh, with the ions' part from the harmonic modes at Γ. One soft mode can dominate that part in a cell, so these are medians over every cell.", "known_error": "These weren't themselves checked against measurements. In 356 oxide cells both constants were a median 2% above those of a method in VASP, whose static constant erred by about 25% against measured oxides. That one was 1.6 to 1.8 times too high for five of nine films with much La or Zr, and only 0.4 to 0.6 of the four highest measured constants, those of Nb₂O₅, SrTa₂O₆, LaLuO₃ and a bismuth borate.", "electronic_dielectric_constant": 2.23, "static_dielectric_constant": 4.09, "mean_born_charges_e": {"O": -1.65, "Si": 3.24, "Zr": 4.0}}, "run_times": ["r²SCAN+rVV10 relaxation, perturbation theory with a field and Allen–Feldman sums in our DFT code, 6 runs (99 atoms): 386 to 618 s each on 16 vCPUs (AMD EPYC)."]}